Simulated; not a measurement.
{"formula": "Ca8Sb5Te", "space_group": "I-4", "property": "relaxed structure and formation energy", "method": {"name": "r²SCAN+rVV10", "program": "dft"}, "notes": ["A learned potential took the relaxation's first steps, and DFT finished it. No distortion of lower symmetry was looked for, except any that an order of spins or orbitals brings, so the crystal may be unstable against one.", "The values with spin–orbit coupling rest on a further run, with no atom moved. All the others leave it out.", "The hull is built from a list of measured and predicted phases of these elements, in the same method. Most of those were relaxed by a learned potential and then loosely by DFT, which in a few left the potential's cell as it was.", "The states at the Fermi level are averaged over about 0.1 eV.", "A label such as Ca1 counts that element's sites, in the structure's order.", "The formation energy is relative to fcc Ca, rhombohedral Sb and trigonal Te.", "Our list of phases has no other structure of this formula, so none was compared."], "values": {"formation_energy_eV_per_atom": -1.313, "energy_above_hull_meV_per_atom": 12, "cohesive_energy_eV_per_atom": 3.76, "band_gap_eV": 0.0, "states_at_fermi_level_per_eV_per_atom": 0.45, "unenhanced_sommerfeld_coefficient_mJ_per_K2_per_mol_of_atoms": 1.06, "density_g_per_cm3": 4.19, "volume_Å3_per_atom": 29.94, "magnetic_order": "none", "formation_energy_with_spin_orbit_eV_per_atom": -1.315, "band_gap_with_spin_orbit_eV": 0.0, "states_at_fermi_level_with_spin_orbit_per_eV_per_atom": 0.39, "dimensions_of_bonding": 3, "is_polar": false, "nearest_neighbours_Å": {"Ca–Sb": 3.15, "Ca–Te": 3.19}, "neighbours": {"Ca1": "5 Sb at 3.16 to 3.38 Å, 1 Te at 3.19 Å and 3 Ca (1 at 3.55, 1 at 3.58 and 1 at 3.65 Å)", "Ca2": "5 Sb at 3.15 to 3.36 Å, 1 Te at 3.42 Å and 3 Ca (1 at 3.58, 1 at 3.64 and 1 at 3.65 Å)", "Sb1": "8 Ca (4 at 3.17 and 4 at 3.34 Å)", "Sb2": "8 Ca at 3.15 to 3.38 Å", "Te": "8 Ca (4 at 3.19 and 4 at 3.42 Å)"}, "lowest_mixture_of_other_formulas": [{"formula": "Ca4Sb3", "space_group": "Pbam", "share_of_atoms": 0.5, "formation_energy_eV_per_atom": -1.21, "structure_is_by_analogy": true}, {"formula": "Ca4Sb2Te", "space_group": "I-42d", "share_of_atoms": 0.5, "formation_energy_eV_per_atom": -1.441, "structure_is_from": "Alexandria"}], "energy_above_that_mixture_meV_per_atom": 12}, "structure": {"cell": {"a": 9.424, "c": 9.438}, "sites": [["Ca", "8g", 0.0729, 0.1736, 0.3004], ["Ca", "8g", 0.0758, 0.3226, 0.9436], ["Sb", "2a", 0, 0, 0], ["Sb", "8g", 0.1275, 0.2511, 0.622], ["Te", "2c", 0, 0.5, 0.25]], "relaxed_in": "r²SCAN+rVV10", "before_relaxation": {"source": "a calculated one from the Alexandria database", "space_group": "I-4", "cell": {"a": 9.5, "c": 9.52}, "sites": [["Ca", "8g", 0.0724, 0.1741, 0.3006], ["Ca", "8g", 0.0757, 0.3222, 0.9432], ["Sb", "2a", 0, 0, 0], ["Sb", "8g", 0.1273, 0.2511, 0.6218], ["Te", "2c", 0, 0.5, 0.25]]}}, "notes_on_the_results": {"notes": ["The relaxed crystal is itself among the listed phases, one from Alexandria.", "No moments survive from a start with parallel spins.", "Its Fermi level lies about 0.5 eV below a gap of about 1.4 eV, with 1 hole between them for every 14 atoms."], "on_the_method": {"known_error": "On compounds with a large volume per atom in our tests, it missed measured formation enthalpies by 0.06 eV per atom and volumes by 1.7% on average. Its competing phases and elements may have used any of our builds. Put on one zero, their energies agreed within 0.13 meV per atom in nine of ten, but about one magnetic run in fifty ended in another state."}}, "run_times": {"relaxation_and_ground_state": ["The learned potential PET-MAD, first guess at the structure, which DFT may not use (14 atoms): 12 s on 4 vCPUs (AMD EPYC).", "r²SCAN+rVV10 single point, 2 runs (14 atoms): 12 s (96 k-points, light settings) and 21 s (3×3×3 k-mesh, spin-polarised) on 4 vCPUs (AMD EPYC).", "r²SCAN+rVV10 single point, 2 runs (14 atoms): 15 s (96 k-points, spin-polarised, light settings) and 21 s (6×6×6 k-mesh) on 16 vCPUs (AMD EPYC).", "r²SCAN+rVV10 relaxation (14 atoms, 96 k-points, 4 steps): 15 s on 16 vCPUs (AMD EPYC).", "r²SCAN+rVV10 single point with band energies (14 atoms, 108 k-points, bands at 89 k-points): 26 s on 16 vCPUs (AMD EPYC).", "r²SCAN+rVV10 single point with density of states (14 atoms, 45 k-points, 360-point k-mesh for the density of states): 17 s on 16 vCPUs (AMD EPYC).", "r²SCAN+rVV10+SOC single point with density of states (14 atoms, 45 k-points, 360-point k-mesh for the density of states): 55 s on 16 vCPUs (AMD EPYC).", "Together these used 43 vCPU-minutes."]}}